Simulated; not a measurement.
{"formula": "CaSn(BO3)2", "space_group": "R-3", "property": "point defect", "of": {"defect": "Fe on Sn's site"}, "method": {"name": "r²SCAN supercell at one k-point, searched from several starting structures in PBEsol, corrected for its size, and set against HSE06's band edges", "program": "VASP 6.6.1, with our DFT code for the band edges and the permittivity, and pydefect 0.10.1 for the correction", "known_error": "Twenty-nine levels of Ti to Cu, nearly all in tetrahedral semiconductors, were 0.2 eV from measured ones on average, but both in gaps of over 3.5 eV were 0.8 too high; formation energies were 0.5 eV off for Schottky and Frenkel pairs, nearly all in halides, and a like calculation of neutral oxygen vacancies was 0.8 eV off."}, "notes": ["Charges from +2 to −4 were calculated, in a supercell of 80 atoms whose images lie 9.7 Å apart. There, at one mean-value k-point, away from Γ, VASP relaxed 35 defect structures with PBEsol, and then, with r²SCAN, the best at each charge that the defect held. A relaxation stops, often at its first step in the second functional, once it is predicted to gain under 4 meV more in the first or 8 meV in the second, and that gain is counted. One that runs out of steps may have up to 50 meV left. The size correction (after Kumagai and Oba) uses a static permittivity of 7.6 to 9.0 by axis.", "Only the nearest neighbours are listed, so longer bonds may be left out.", "The remaining notes are on the crystal's structure and ground state.", "The gap in r²SCAN is typically 20 to 30% too narrow, by our tests."], "caution": "Some of these results are doubtful; see the notes after them.", "values": {"stable_charges": null, "transition_levels": null, "formation_energy_with_fermi_level_at_valence_band_top_eV": null, "formation_energy_with_fermi_level_in_mid_gap_eV": null}, "structure": {"cell": {"a": 4.868, "c": 16.104}, "sites": [["Ca", "3a", 0, 0, 0], ["Sn", "3b", 0, 0, 0.5], ["B", "6c", 0, 0, 0.2396], ["O", "18f", 0.0292, 0.7331, 0.2419]], "relaxed_in": "r²SCAN", "starting_structure": "a measured one from the Crystallography Open Database"}, "ground_state": {"method": "r²SCAN", "program": "our DFT code", "energy_above_hull_meV_per_atom": 0, "magnetic_order": "none"}, "notes_on_the_results": {"notes": ["The band edges are HSE06's, by our DFT code, 5.9 eV apart. Aligned by the mean electrostatic potential, HSE06's valence-band top lies 0.85 eV below r²SCAN's, and its conduction-band bottom 0.27 eV above r²SCAN's, whose gap is 4.75 eV with the supercell's settings. These values leave out spin–orbit coupling, which hardly changes the ground state's gap. Unless it is said below, a deep level stays put while those edges move, so its depth changes by that edge's shift.", "The defect's levels aren't settled, since at a charge of +2, −2 and −3 a run didn't finish or didn't settle.", "The study goes on without counting those runs of the defect, so none of the numbers below is settled. As the Fermi level rises through the gap, the defect's charge goes from +1 to 0, then −1, then −4. (+1/0) lies 1.56 eV above the valence-band top and 4.33 eV below the conduction-band bottom. (0/−1) lies 2.05 eV above the valence-band top and 3.83 eV below the conduction-band bottom. (−1/−4) lies 5.23 eV above the valence-band top and 0.65 eV below the conduction-band bottom. It takes more than one electron at once (negative U), and there the charge −2 lies 1.10 eV higher and −3 lies 1.03 eV higher.", "At a charge of −1, with five unpaired electrons and 87% of the atoms' spin on one Fe, it has 6 O at 2.04 Å, where Sn had 6 O at 2.06 Å. At a charge of 0, with four unpaired electrons and 88% of the atoms' spin on one Fe, it has 6 O at 1.90 to 2.05 Å, where Sn had 6 O at 2.06 Å. At a charge of −4, with four unpaired electrons and 94% of the atoms' spin on one Fe, it has 6 O at 2.08 to 2.13 Å, where Sn had 6 O at 2.06 Å. At a charge of +1, with three unpaired electrons and 87% of the atoms' spin on one Fe, it has 6 O at 1.89 Å, where Sn had 6 O at 2.06 Å.", "Formation energy, not settled: 0.64 eV with the Fermi level in mid-gap (−0.03 eV at the valence-band top and −4.26 eV at the conduction-band bottom), under the conditions of growth that favour the defect most, with chemical potentials, counted from the elements at 0 K, of −2.57 eV for Fe and −3.57 eV for Sn, in equilibrium with O₂ gas at 1000 K and 1 bar, solid CaB₂O₄ from the Materials Project and solid Fe₂O₃ from the Materials Project. Where the energy is below zero, the defect would form until it had moved the Fermi level.", "At a charge of 0 the defect can capture an electron from the conduction-band bottom, which frees 3.83 eV. Its luminescence isn't settled, since its levels aren't, so these numbers are only for information. The atoms then move, by 1.7 amu^½ Å in mass-weighted distance, and give 1.10 eV to phonons, so the emission peaks at 2.73 eV. Of that relaxation, 0.41 eV is the correction for the cell's size, mostly for the ions' polarisation beyond it. The motion and its forces are only those within the cell. By the forces that set off that motion, the phonons' mean energy is 94 meV, and so the Huang–Rhys factor is 12. That makes the band 0.76 eV wide at half its height in the cold, and 0.78 eV at 300 K. The two states' parabolas cross 1.7 eV up, which is the classical barrier to capture without light. Any error in HSE06's gap passes into these energies.", "At a charge of +2, −2 and −3 at least one starting structure didn't settle, or rearranged the whole cell, and is left out. Where Fe has a partly filled d or f shell, its levels are less sure, since r²SCAN misplaces such a shell. The spin isn't settled, since with two unpaired electrons the charge of 0 lies only about 0.14 eV higher than with four. At a charge of +2 a state with four unpaired electrons lay lowest in PBEsol, but had some of its charge in a band. So the one that was kept, with no unpaired electrons, may be an excited state, and that charge more stable than it seems."]}, "run_times": {"this_property": ["Our DFT code, r²SCAN single point (10 atoms, 98 k-points): 6 s on 4 vCPUs (AMD EPYC).", "Our DFT code, HSE06 single point (10 atoms, 4×4×4 k-mesh): 11 s on 16 vCPUs (AMD EPYC).", "Our DFT code, r²SCAN single point with band energies (10 atoms, 196 k-points, bands at 4 k-points): 8 s on 4 vCPUs (AMD EPYC).", "Our DFT code, r²SCAN DFPT Γ-point phonons, permittivity and Born charges with their ground state (10 atoms, 98 k-points, further k-points of its own for the field's response): 12 s on 16 vCPUs (AMD EPYC).", "pydefect, finite-size charge corrections, 34 runs: 2 to 6 s each on 4 vCPUs, summing to 88 s.", "Its runs, timed or not, include those on the perfect crystal, and any on an element, but not those behind its hull of competing phases."]}}